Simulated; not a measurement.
{"formula": "SrBi2Nb2O9", "space_group": "Cmc2_1", "property": "the gap and the moments in a hybrid functional", "method": {"name": "a hybrid functional, starting from the crystal as relaxed in r²SCAN", "program": "dft", "settings": {"hybrid": "r2SCANh"}, "run_in": "r²SCANh", "as_run": ["The DFT code calculated the crystal as relaxed in r²SCAN, with no atom moved, in r²SCANh, which has 10% exact exchange at every range, with the rest of exchange and correlation from r²SCAN."], "in_general": "Bands and any moments are made self-consistent in the hybrid from the ground state's magnetic order, with atoms held and without spin–orbit coupling. The less a crystal screens, the more exact exchange it needs. In our tests against 125 nonmagnetic solids' measured gaps, HSE06 was mostly nearer where PBE0 gave under 5 eV, which averaged 0.5 too wide. PBE0 was nearer above. Beyond 6.5 eV both fell short. The DFT code gives the levels and the moments, and our own scripts find the band edges among them.", "caveats": ["Spin–orbit coupling, which is left out, may narrow this gap. In our tests on 266 insulators with bismuth, pooled over methods from PBE and r²SCAN to hybrids and G₀W₀, it took 0.45 eV off the gap in the median, and up to 1.7."]}, "notes": ["The DFT code calculated the crystal as relaxed in r²SCAN, with no atom moved, in r²SCANh, which has 10% exact exchange at every range, with the rest of exchange and correlation from r²SCAN."], "structure": {"cell": {"a": 24.981, "b": 5.573, "c": 5.591}, "sites": [["Sr", "4a", 0, 0.25, 0], ["Bi", "8b", 0.1998, 0.2188, 0.078], ["Nb", "8b", 0.0835, 0.2504, 0.4966], ["O", "4a", 0, 0.297, 0.4636], ["O", "8b", 0.0675, 0.0188, 0.7378], ["O", "8b", 0.0847, 0.4754, 0.1987], ["O", "8b", 0.1567, 0.1833, 0.4613], ["O", "8b", 0.2501, 0.479, 0.2829]], "relaxed_in": "r²SCAN", "starting_structure": "a calculated one from the Materials Project"}, "values": {"band_gap_by_r²SCANh_in_eV": 3.54}, "notes_on_the_results": {"notes": ["Band gap (r²SCANh): 3.54 eV, direct, at the zone-boundary point k = (1, 0, 0). The conduction bands are as low at Γ, to within 0.01 eV. Spin–orbit coupling, which is left out, may narrow this gap. In our tests on 266 insulators with bismuth, pooled over methods from PBE and r²SCAN to hybrids and G₀W₀, it took 0.45 eV off the gap in the median, and up to 1.7. r²SCAN's own gap is 2.82 eV, and direct. Here k is in the reciprocal axes of the conventional cell."]}, "run_times": {"this_calculation": ["r²SCANh single point with band energies (28 atoms, 36 k-points, bands at 3 k-points): 67 s on 16 vCPUs (AMD EPYC)."]}}